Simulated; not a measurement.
{"formula": "Zr6CN2", "space_group": "P-31m", "property": "phonon-limited electrical resistivity", "method": {"name": "An attempt at harmonic phonons and their coupling to the electrons by linear response in r²SCAN, without spin–orbit coupling", "program": "dft", "known_error": "In our tests, several metals that have been made had an imaginary phonon in PBEsol, and of the 48 that didn't, three had one in r²SCAN."}, "notes": ["The run wasn't on the structure given, but on the one to which it relaxes again in r²SCAN without moments."], "caution": "The crystal's structure or ground state is in some doubt; see the notes after the results.", "values": {"resistivity_300K_microohm_cm": null}, "structure": {"cell": {"a": 5.704, "c": 5.323}, "sites": [["Zr", "6k", 0.3351, 0, 0.2391], ["C", "1a", 0, 0, 0], ["N", "2c", "1/3", "2/3", 0]], "relaxed_in": "r²SCAN", "starting_structure": "a calculated one from the Alexandria database"}, "ground_state": {"method": "r²SCAN", "program": "dft", "energy_above_hull_meV_per_atom": 41, "magnetic_order": "ferromagnetic", "kind_of_order_is_decided_in_this_method": false}, "notes_on_the_results": {"notes": ["No value is given. The ground state has moments, which a run in PBEsol didn't keep, and this calculation is of the crystal without them.", "In r²SCAN it has an imaginary harmonic phonon, of 0.5i meV at q = (0, 0, 0.33) in the reciprocal axes of the cell that is given, which is small enough to be an error of the meshes or the functional. Over the two modes of that frequency, Zr has 66% of the atoms' mean square displacement, N 22% and C 12%. That displacement is 100% in the plane of a and b. Zr moves almost rigidly with its nearest neighbours (N and C). The interpolated phonons have a larger imaginary one, of 1.7i meV, which may be a real instability or the interpolation's fault. There were 2 runs, in which the phonons' mesh, the k-points and the Fermi surface's mesh stood for supercells of the following widths. At 11, 34 and 91 Å, a calculated phonon was imaginary, at 0.5i meV. At 11, 46 and 91 Å, the same happened.", "The remaining notes are on the crystal's structure and ground state.", "The magnetic order is undecided, since a rougher run with opposed spins, which are slight within the atomic spheres, ended near or below parallel spins and wasn't followed up. DFT often gives a metal weak moments that the real one lacks, so this one's may not be real."]}, "run_times": {"this_property": ["r²SCAN single point, 2 runs (9 atoms): 6 s (80 k-points) and 15 s (768 k-points) on 4 vCPUs (AMD EPYC).", "r²SCAN relaxation (9 atoms, 7×7×7 k-mesh, 5 steps): 8 s on 16 vCPUs (AMD EPYC).", "r²SCAN DFPT electron–phonon coupling with its ground state, Boltzmann resistivity and Eliashberg equations, completed despite an imaginary phonon, 2 runs (9 atoms, 12-point q-mesh, 6,144-point fine k- and q-mesh): 9.9 min (768 k-points) and 12 min (324 k-points) on 60 vCPUs (Intel Xeon).", "Together these used 22 vCPU-hours."]}}